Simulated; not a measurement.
{"material": "amorphous Ge₃₀Ag₁₉Te₅₁", "nominal_atomic_percent": {"Ag": 19.0, "Ge": 30.0, "Te": 51.0}, "how_its_cells_were_made": "The learned potential PET-MAD-S 1.6 cooled 6 melts of about 100 atoms (starting temperature 900 to 1000 K) at 7.2 to 8.2 K/ps, under 1 GPa and with its pressure corrected to DFT's, to 45% of their starting temperature, and then to 300 K in a few ps. VASP, in r²SCAN+rVV10 without spin, then relaxed each glass's atoms and volume at 0 K. The melts were cooled under a load, which was chosen to bring six trial glasses near their measured densities. So fast a quench leaves more disorder than a real glass has, and the composition may really crystallise or unmix.", "cell": "Number 1 of 6. One cell's values scatter about the glass's.", "atoms_in_the_cell": {"Ag": 18, "Ge": 29, "Te": 49}, "structure": {"method": "A learned potential's quench, last relaxed in r²SCAN+rVV10 by our DFT code.", "cubic_cell_side_angstrom": 13.989, "positions_angstrom": {"Ag": [[10.26, 13.32, 6.6], [6.91, 8.22, 8.28], [7.45, 13.3, 2.27], [12.3, 13.67, 13.74], [6.26, 11.14, 12.77], [7.78, 11.89, 6.18], [3.94, 3.41, 9.3], [9.06, 1.76, 10.81], [7.83, 8.93, 12.25], [10.79, 0.46, 3.88], [1.19, 4.8, 9.67], [13.85, 6.96, 3.83], [4.49, 11.79, 10.5], [7.4, 7.18, 5.57], [4.81, 12.09, 6.94], [6.66, 10.99, 8.74], [0.72, 1.1, 13.19], [12.97, 5.98, 11.68]], "Ge": [[1.16, 7.67, 6.94], [10.69, 9.24, 8.33], [13.11, 3.22, 2.5], [5.44, 5.64, 6.46], [3.85, 0.1, 1.0], [2.86, 1.41, 5.56], [9.18, 6.08, 11.05], [6.18, 1.2, 12.53], [12.49, 10.64, 13.4], [10.55, 4.92, 3.71], [4.86, 6.34, 2.29], [10.87, 11.99, 3.06], [0.9, 11.11, 5.59], [8.5, 2.91, 5.71], [5.76, 6.25, 10.64], [0.15, 0.54, 10.59], [1.45, 8.66, 11.17], [3.54, 3.53, 11.99], [1.75, 5.72, 0.38], [3.93, 8.45, 1.02], [4.61, 2.81, 4.28], [11.49, 3.54, 8.65], [0.25, 1.17, 5.29], [10.72, 11.58, 11.19], [0.32, 12.5, 8.93], [2.33, 11.47, 3.44], [12.25, 5.45, 7.21], [8.31, 3.97, 2.92], [8.3, 10.31, 0.44]], "Te": [[12.25, 9.92, 2.02], [4.13, 13.31, 4.52], [3.34, 7.19, 12.67], [1.56, 8.56, 2.21], [5.52, 13.85, 9.02], [3.38, 9.11, 4.41], [4.48, 11.16, 0.89], [10.94, 4.08, 11.26], [5.94, 2.98, 6.68], [10.28, 8.43, 10.99], [13.97, 13.96, 2.89], [0.76, 12.17, 0.01], [1.88, 1.87, 1.89], [10.34, 6.64, 5.71], [9.65, 1.8, 7.99], [11.19, 1.79, 1.28], [5.59, 9.2, 10.65], [10.1, 8.42, 0.98], [9.35, 11.59, 8.66], [11.94, 2.81, 4.98], [5.98, 9.64, 6.14], [13.74, 8.19, 13.17], [6.58, 3.19, 10.92], [7.59, 13.28, 11.53], [7.68, 6.21, 13.18], [3.73, 6.04, 8.56], [9.33, 10.28, 4.4], [0.53, 5.15, 5.85], [12.29, 5.7, 1.91], [7.91, 5.76, 8.8], [0.83, 3.91, 12.45], [13.9, 2.44, 8.69], [9.18, 3.6, 0.36], [3.57, 0.75, 12.27], [11.52, 0.19, 11.11], [3.03, 1.02, 8.25], [13.09, 13.03, 6.5], [13.17, 9.12, 5.62], [6.96, 10.62, 2.77], [3.53, 5.39, 4.5], [6.2, 1.43, 1.18], [8.16, 0.36, 4.81], [13.42, 6.98, 9.03], [2.25, 10.94, 7.92], [9.71, 12.53, 0.71], [4.09, 4.19, 0.82], [1.94, 11.34, 11.51], [7.44, 6.55, 2.81], [12.78, 10.45, 9.77]]}}, "density": {"method": "The volume that VASP's r²SCAN+rVV10 gave after the learned potential's quench.", "known_error": "It was about 4% under the measured density in 32 chalcogenide glasses and films.", "g_per_cm3": 6.25}, "thermal_conductivity": {"method": "Calculated by the harmonic theory of Allen and Feldman, in r²SCAN+rVV10 without spin, by our plane-wave PAW DFT code. That relaxed the cell's atoms again at its volume, to 0.003 eV/Å, and found its force constants by perturbation theory, at 420 eV and Γ. They were interpolated to 4×4×4 wavevectors. The long-ranged forces of the Born charges are left out in this cell, where the filled and empty levels at that k-point, which may be a defect's, lie within 0.5 eV, and the levels there are smeared by 0.05 eV. A mode's diffusivity sums its couplings to the others by the heat flux, and we gave that sum's delta function a Gaussian's standard deviation of 0.32 meV, which is four spacings of the lower half of the modes. The modes have Bose–Einstein statistics, and the structure is frozen at every temperature. Anharmonicity, the long free paths of sound waves, any electrons' heat and a film's interfaces are left out.", "known_error": "It usually reads low, and it failed its check on changes. For about 35 chalcogenide glasses and films at room temperature, it gave a median of about 0.75 of the measured value, and 0.6 to 1.15 for eight in ten. Most bulk selenides read about 0.7, as did Ge₂Sb₂Te₅, the best-measured film, while one laboratory's films and two Te-rich glasses mostly read high. It followed the changes among bulk Ge–Ga–Se glasses, but among like tellurides it did worse than assuming none. Other temperatures are unchecked, and many such glasses soften or crystallise below 600 K.", "at_300_k_w_per_m_k": 0.173, "along_x_y_and_z_at_300_k_w_per_m_k": [0.172, 0.188, 0.159], "by_temperature_w_per_m_k": {"100 K": 0.162, "150 K": 0.168, "200 K": 0.171, "250 K": 0.172, "300 K": 0.173, "400 K": 0.174, "500 K": 0.174, "600 K": 0.174}}, "run_times": ["r²SCAN+rVV10 relaxation, perturbation theory and Allen–Feldman sums in our DFT code (96 atoms): 3,096 s on 16 vCPUs (AMD EPYC)."]}